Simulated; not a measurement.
{"material": "amorphous SiO₂/largely crystalline HfO₂ with an oxide layer of 50% Mg and 50% Sc, at 10.9×10¹⁴ cations/cm²", "family": "thinner and thicker dipole layers between amorphous silica and largely crystalline hafnia", "design": {"dopant": "Sc", "codopant": "Mg", "share": 50, "cations": 12}, "added_cations_1e14_per_cm2": {"Mg": 5.44, "Sc": 5.44}, "method": "Learned potentials made this structure. NEP89 quenched the two films, and PET-MAD relaxed them, and then, with every mass set to 25 u, melted the middle of the stack at 5000 K, held it at 3200 K for 4.5 ps, cooled it to 1400 K in 9 ps and then to 100 K, and relaxed it. r²SCAN at 500 eV (PAW, Γ point, dipole correction) then relaxed it for up to 12 steps, towards 0.12 eV/Å. Atoms tagged 0 stayed where the potentials put them, and those tagged 2 moved as one body. The undoped stacks' and crystalline oxides' values were calculated beforehand in the DFT code, with the same PAW files. A threshold shift is the vacuum step of a blank, which is the same stack with a layer of HfO₂, less this stack's. The blank's layer has as many cations as this one. What HSE06 adds to the blank is taken from a blank with eight. No cell was tested for whether bonds still join the silica to the hafnia.", "check_against_measurements": "At this dose the method failed its check. With La, Al and Y, mean shifts from the blank were 0.37 V off, where predicting no shift gives 0.29, though the three came out in the measured order. From the stack with no layer, which wasn't the check's zero, they were 0.20 V off. The measured values were interpolated or scaled from other doses, and the other elements and quantities are unchecked at this one. Measured with Mg alone, in other stacks: −0.2 V (Ritzenthaler et al., ICICDT 2015) and −0.5 V (Sato et al., VLSI Symposium 2008), both at unknown doses. Measured with Sc alone, in other stacks: −0.05 V for a whole film of its oxide, with fixed charge taken out (Adachi et al., ECS Transactions 11(4), 157, 2007).", "limits": "There is no silicon channel, gate metal or fixed charge, and the layer was put at the interface by hand. The potentials have no explicit long-range electrostatics. PET-MAD's energies favour large dipoles more than r²SCAN's do, so it probably exaggerates differences between layers. The slab's free faces can set its gap. The melt's height is fixed by an assumed volume for each oxide, which the added thickness mostly repeats.", "note": "This is one small glass. Its step scatters from glass to glass by 0.6 to 1.2 V, depending on the layer, so only the mean of many is a prediction. A state's shares are as the DFT code divides it among the atoms, and another division would give other shares.", "zero_of_the_shifts": "The blank only adds HfO₂ to HfO₂, which should shift nothing, yet its vacuum step lies 0.41 ± 0.05 V from that of the stack with no layer, for an unknown cause. So the zero of these shifts is unsure by about that much, and those from the blank were mostly more negative than the measured ones.", "threshold_shift_of_all_cells_V": {"mean": -0.558, "standard_error": 0.078, "cells": 127, "mean_from_the_stack_with_no_layer": -0.146}, "r2SCAN": {"vacuum_step_hafnia_less_silica_eV": -1.349, "slab_gap_eV": 3.513, "highest_filled_state_shares": {"O": 0.95, "Si": 0.04, "Hf": 0.0, "Mg": 0.01, "Sc": 0.0}, "lowest_empty_state_shares": {"O": 0.26, "Si": 0.0, "Hf": 0.18, "Mg": 0.0, "Sc": 0.56}, "threshold_shift_V": -0.541, "largest_force_left_eV_per_angstrom": 0.096, "dopants": {"Mg": {"effective_coordination_number": 4.43, "oxygen_bond_angstrom": 2.041, "share_of_its_oxygens_on_Si": 0.52, "share_of_its_oxygens_on_Hf": 0.52}, "Sc": {"effective_coordination_number": 4.35, "oxygen_bond_angstrom": 2.038, "share_of_its_oxygens_on_Si": 0.41, "share_of_its_oxygens_on_Hf": 0.55}}, "Si_O_Si_bridges": 39, "oxygens_on_one_Si": 18, "O_O_bonds": 0}, "structure_from_the_learned_potentials": {"cell_angstrom": [10.5, 10.5, 29.0], "elements": "O Si O O O O O O Si Si O O O Si O O O Si O O Si O O O Si Si O Si Si Si Si O O O O O O Si Si O Si O Si O O O O O Si Si O O O Si O O O Si O O Si O Si O O Si Si O O O O O Hf O O O Hf O O O O O O O O O Hf O Hf O O O O O O O Hf O O O O O Hf O Hf O O O Hf O Hf Hf Hf O O O Hf O Hf Hf O O O Hf Hf O Hf O Hf O O Hf O O O Hf O Hf Hf Hf O Hf O O O O O Mg O Mg Sc O Mg Sc Mg O O Sc O O O Mg O O O O Sc O Mg Sc Sc", "tags": "110000110001111101010001101100011000100010010101110001001001010101101000212111222211222212122122111221111212222212121111211221222122111112122111111111111111111111111111111", "positions_angstrom": [[2.963, 2.21, 11.308], [0.785, 1.081, 9.178], [7.84, 9.416, 5.533], [8.157, 5.403, 7.322], [1.144, 0.239, 5.78], [3.814, 4.537, 5.52], [7.074, 8.632, 9.981], [7.135, 0.798, 9.352], [5.002, 1.686, 6.055], [2.759, 5.348, 6.483], [5.724, 2.92, 5.31], [1.046, 3.876, 12.118], [5.0, 10.214, 10.288], [7.883, 3.592, 13.477], [6.043, 7.069, 11.931], [3.655, 6.439, 12.384], [7.448, 3.324, 8.831], [0.628, 8.024, 14.305], [1.737, 1.59, 7.902], [3.802, 9.387, 13.22], [8.158, 5.497, 5.695], [0.932, 2.723, 5.582], [3.029, 6.828, 5.902], [9.198, 5.0, 9.677], [10.192, 7.765, 11.488], [9.995, 9.21, 8.585], [10.048, 8.547, 10.079], [1.408, 2.373, 11.565], [6.322, 9.556, 6.099], [4.019, 7.942, 6.517], [8.679, 4.283, 8.373], [5.08, 5.752, 9.922], [0.456, 6.337, 11.539], [1.177, 5.092, 6.382], [6.14, 9.698, 7.717], [0.122, 8.522, 5.537], [0.79, 1.312, 12.634], [4.744, 5.787, 8.379], [5.435, 4.437, 5.764], [9.903, 0.354, 8.635], [4.899, 5.994, 11.502], [5.652, 0.36, 5.439], [0.051, 3.935, 6.16], [5.302, 2.099, 12.72], [9.838, 3.474, 7.554], [5.412, 2.628, 10.098], [8.956, 8.503, 7.573], [1.723, 0.092, 9.974], [3.143, 9.585, 14.713], [6.396, 2.152, 8.876], [4.578, 7.365, 7.954], [5.369, 8.294, 5.685], [9.338, 4.465, 5.206], [7.199, 8.182, 11.539], [8.583, 6.984, 5.295], [2.973, 9.179, 6.426], [0.439, 2.345, 10.186], [1.333, 9.26, 6.384], [5.412, 1.902, 7.601], [7.447, 3.323, 11.878], [9.041, 8.372, 5.951], [5.168, 4.486, 12.07], [1.845, 1.586, 6.282], [8.606, 7.46, 11.878], [5.596, 4.886, 7.326], [5.849, 3.071, 11.589], [6.284, 9.897, 9.326], [3.397, 1.702, 5.873], [0.384, 8.515, 12.751], [3.217, 5.222, 8.066], [0.969, 8.95, 7.94], [6.674, 5.241, 5.065], [6.377, 7.737, 23.508], [3.107, 1.889, 17.526], [10.333, 5.999, 23.882], [3.823, 5.919, 20.302], [10.183, 1.134, 14.219], [9.381, 4.328, 18.194], [2.275, 9.495, 23.929], [5.08, 9.486, 23.878], [2.594, 4.24, 22.105], [10.374, 4.25, 21.918], [2.751, 4.2, 14.392], [8.909, 4.857, 13.307], [2.276, 5.989, 23.923], [7.849, 0.74, 22.117], [6.375, 0.738, 23.505], [7.521, 9.491, 23.935], [2.906, 3.363, 18.661], [10.38, 0.742, 21.922], [1.161, 2.82, 19.551], [10.325, 2.502, 23.872], [2.599, 0.74, 22.114], [9.17, 7.86, 18.171], [5.13, 7.732, 21.92], [7.852, 7.745, 22.124], [5.367, 0.95, 16.242], [7.517, 5.607, 16.54], [9.224, 9.557, 20.239], [5.123, 4.236, 21.912], [2.269, 2.494, 23.924], [3.385, 0.625, 15.219], [7.896, 9.628, 18.413], [3.88, 9.323, 20.24], [5.929, 4.237, 16.646], [10.382, 7.756, 21.929], [3.351, 7.169, 17.671], [7.846, 4.246, 22.112], [3.714, 5.989, 22.395], [7.516, 2.491, 23.923], [8.964, 5.995, 22.408], [1.126, 4.243, 23.502], [2.514, 2.611, 15.678], [5.129, 0.733, 21.917], [9.133, 0.831, 18.245], [5.078, 5.982, 23.874], [10.31, 7.822, 19.822], [5.964, 0.271, 14.492], [2.918, 7.541, 19.557], [2.9, 5.934, 16.032], [5.074, 2.49, 23.871], [9.788, 7.382, 14.943], [6.671, 2.362, 17.113], [1.132, 7.745, 23.512], [1.126, 0.744, 23.506], [4.122, 2.458, 20.098], [3.715, 9.49, 22.4], [7.521, 5.988, 23.933], [8.959, 2.495, 22.398], [4.498, 4.47, 18.02], [10.331, 9.503, 23.893], [3.71, 2.49, 22.394], [9.048, 6.046, 20.236], [6.792, 7.588, 14.535], [1.156, 6.16, 19.602], [10.478, 4.443, 19.81], [9.158, 2.575, 20.271], [6.372, 4.239, 23.5], [4.799, 0.491, 19.663], [8.968, 9.495, 22.412], [2.6, 7.742, 22.117], [7.884, 6.198, 18.411], [6.998, 9.913, 16.653], [1.374, 8.878, 19.433], [8.601, 2.279, 14.011], [6.711, 0.318, 19.49], [2.086, 4.315, 16.947], [5.249, 4.576, 19.958], [4.027, 8.438, 15.499], [5.062, 8.368, 17.221], [7.478, 9.46, 14.67], [6.718, 4.168, 14.44], [4.875, 7.474, 13.927], [9.86, 4.687, 11.436], [1.973, 5.462, 12.896], [6.589, 7.745, 18.424], [1.732, 6.754, 14.516], [8.166, 2.721, 18.48], [4.732, 5.658, 15.406], [4.697, 2.847, 15.629], [6.946, 9.474, 12.472], [3.432, 0.839, 10.076], [6.873, 4.468, 18.881], [1.527, 9.295, 14.878], [4.668, 10.288, 17.77], [0.698, 1.953, 15.647], [8.19, 6.256, 14.728], [9.32, 9.979, 14.608], [4.705, 3.892, 13.956], [10.338, 0.944, 19.814], [5.245, 0.095, 12.591]]}, "structure_after_r2SCAN": {"cell_angstrom": [10.5, 10.5, 29.0], "elements": "O Si O O O O O O Si Si O O O Si O O O Si O O Si O O O Si Si O Si Si Si Si O O O O O O Si Si O Si O Si O O O O O Si Si O O O Si O O O Si O O Si O Si O O Si Si O O O O O Hf O O O Hf O O O O O O O O O Hf O Hf O O O O O O O Hf O O O O O Hf O Hf O O O Hf O Hf Hf Hf O O O Hf O Hf Hf O O O Hf Hf O Hf O Hf O O Hf O O O Hf O Hf Hf Hf O Hf O O O O O Mg O Mg Sc O Mg Sc Mg O O Sc O O O Mg O O O O Sc O Mg Sc Sc", "tags": "110000110001111101010001101100011000100010010101110001001001010101101000212111222211222212122122111221111212222212121111211221222122111112122111111111111111111111111111111", "positions_angstrom": [[2.977, 2.195, 11.268], [0.782, 1.079, 9.174], [7.84, 9.416, 5.533], [8.157, 5.403, 7.322], [1.144, 0.239, 5.78], [3.814, 4.537, 5.52], [7.083, 8.634, 9.97], [7.141, 0.798, 9.352], [5.002, 1.686, 6.055], [2.759, 5.348, 6.483], [5.724, 2.92, 5.31], [1.074, 3.872, 12.096], [5.004, 10.21, 10.278], [7.894, 3.578, 13.451], [6.038, 7.082, 11.911], [3.657, 6.419, 12.382], [7.448, 3.324, 8.831], [0.585, 8.021, 14.292], [1.737, 1.59, 7.902], [3.768, 9.377, 13.201], [8.158, 5.497, 5.695], [0.932, 2.723, 5.582], [3.029, 6.828, 5.902], [9.181, 5.007, 9.679], [10.183, 7.758, 11.476], [9.995, 9.21, 8.585], [10.044, 8.545, 10.071], [1.428, 2.365, 11.554], [6.322, 9.556, 6.099], [4.019, 7.942, 6.517], [8.679, 4.283, 8.373], [5.071, 5.746, 9.919], [0.454, 6.336, 11.52], [1.177, 5.092, 6.382], [6.14, 9.698, 7.717], [0.122, 8.522, 5.537], [0.827, 1.318, 12.642], [4.744, 5.787, 8.379], [5.435, 4.437, 5.764], [9.903, 0.354, 8.635], [4.906, 5.995, 11.494], [5.652, 0.36, 5.439], [0.051, 3.935, 6.16], [5.28, 2.108, 12.72], [9.838, 3.474, 7.554], [5.414, 2.627, 10.09], [8.956, 8.503, 7.573], [1.716, 0.082, 9.965], [3.102, 9.576, 14.692], [6.399, 2.15, 8.874], [4.578, 7.365, 7.954], [5.369, 8.294, 5.685], [9.338, 4.465, 5.206], [7.192, 8.19, 11.531], [8.583, 6.984, 5.295], [2.973, 9.179, 6.426], [0.438, 2.336, 10.188], [1.333, 9.26, 6.384], [5.412, 1.902, 7.601], [7.446, 3.281, 11.865], [9.041, 8.372, 5.951], [5.2, 4.494, 12.058], [1.845, 1.586, 6.282], [8.596, 7.464, 11.873], [5.596, 4.886, 7.326], [5.843, 3.061, 11.582], [6.29, 9.9, 9.324], [3.397, 1.702, 5.873], [0.365, 8.51, 12.738], [3.217, 5.222, 8.066], [0.969, 8.95, 7.94], [6.674, 5.241, 5.065], [6.317, 7.706, 23.488], [3.11, 1.884, 17.484], [10.273, 5.967, 23.862], [3.764, 5.885, 20.28], [10.188, 1.115, 14.205], [9.347, 4.3, 18.162], [2.215, 9.463, 23.909], [5.02, 9.455, 23.858], [2.534, 4.208, 22.085], [10.314, 4.219, 21.898], [2.735, 4.211, 14.367], [8.921, 4.841, 13.273], [2.216, 5.957, 23.903], [7.79, 0.709, 22.097], [6.316, 0.706, 23.485], [7.462, 9.46, 23.915], [2.857, 3.336, 18.631], [10.32, 0.71, 21.902], [1.102, 2.787, 19.513], [10.266, 2.47, 23.852], [2.539, 0.708, 22.094], [9.114, 7.832, 18.152], [5.07, 7.7, 21.9], [7.792, 7.713, 22.104], [5.336, 0.94, 16.228], [7.473, 5.594, 16.515], [9.165, 9.526, 20.219], [5.063, 4.205, 21.892], [2.21, 2.462, 23.904], [3.355, 0.615, 15.19], [7.848, 9.598, 18.4], [3.812, 9.294, 20.219], [5.891, 4.227, 16.631], [10.322, 7.724, 21.909], [3.308, 7.133, 17.658], [7.786, 4.214, 22.092], [3.654, 5.957, 22.375], [7.457, 2.459, 23.903], [8.904, 5.963, 22.388], [1.066, 4.212, 23.482], [2.496, 2.611, 15.641], [5.069, 0.702, 21.897], [9.073, 0.801, 18.234], [5.019, 5.951, 23.854], [10.253, 7.79, 19.801], [5.926, 0.259, 14.479], [2.856, 7.502, 19.534], [2.863, 5.918, 16.003], [5.015, 2.458, 23.851], [9.739, 7.381, 14.919], [6.639, 2.348, 17.088], [1.072, 7.713, 23.492], [1.066, 0.712, 23.486], [4.062, 2.426, 20.074], [3.655, 9.458, 22.38], [7.462, 5.956, 23.913], [8.899, 2.463, 22.378], [4.464, 4.429, 18.006], [10.272, 9.471, 23.873], [3.65, 2.459, 22.374], [8.989, 6.012, 20.215], [6.759, 7.575, 14.52], [1.1, 6.121, 19.586], [10.419, 4.414, 19.794], [9.098, 2.55, 20.246], [6.312, 4.207, 23.48], [4.739, 0.456, 19.65], [8.908, 9.463, 22.392], [2.54, 7.711, 22.097], [7.828, 6.182, 18.388], [6.949, 9.892, 16.642], [1.31, 8.838, 19.4], [8.623, 2.278, 13.999], [6.644, 0.248, 19.486], [2.064, 4.304, 16.922], [5.2, 4.54, 19.935], [3.975, 8.428, 15.481], [5.002, 8.364, 17.206], [7.452, 9.447, 14.664], [6.728, 4.169, 14.405], [4.852, 7.468, 13.923], [9.885, 4.674, 11.416], [1.958, 5.468, 12.885], [6.526, 7.716, 18.406], [1.691, 6.754, 14.501], [8.131, 2.704, 18.439], [4.704, 5.652, 15.402], [4.683, 2.842, 15.588], [6.918, 9.476, 12.463], [3.433, 0.823, 10.03], [6.834, 4.446, 18.859], [1.486, 9.294, 14.861], [4.616, 10.28, 17.748], [0.686, 1.946, 15.629], [8.148, 6.227, 14.696], [9.289, 9.986, 14.588], [4.697, 3.909, 13.939], [10.284, 0.919, 19.795], [5.211, 0.1, 12.596]]}, "run_times": ["melt and quench of 2 cells with the learned potential PET-MAD, 64 runs (171 atoms): 2,186 to 6,576 s each on 4 vCPUs (AMD EPYC, Intel Xeon).", "r²SCAN relaxation, 127 runs (171 atoms): 106 to 808 s each on 16 vCPUs (AMD EPYC, Intel Xeon).", "HSE06 single point, 4 runs (171 atoms): 643 to 748 s each on 16 vCPUs (AMD EPYC)."]}